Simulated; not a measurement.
{"formula": "NbV6Mo2", "space_group": "C2/m", "property": "Bader charges", "method": {"name": "r²SCAN, with Bader's analysis of the density", "program": "our DFT code", "known_error": "In our tests on over 100 crystals, our DFT code's and VASP's mean charges of an element differed by 0.01 e in the median, and by about 0.3 e at most, in perchlorates, where our DFT code's match a calculation with all the electrons."}, "notes": ["Sites are numbered by element in the order of the structure's list, and are given only where an element's atoms differ by 0.05 e or more.", "A Bader charge is not an oxidation state: in a salt it's usually smaller, and in an alloy it also counts how the atoms share the space.", "Our own script averages the atoms' charges, and gives any maximum of the density on a bond between two like atoms of a non-metal or metalloid to those atoms.", "Electrons between the atoms, as in an electride, count as an atom's unless the density has a maximum there."], "caution": "The crystal's structure or ground state is in some doubt; see the notes after the results.", "values": {"mean_charges_e": {"Nb": 0.12, "V": 0.29, "Mo": -0.92}, "charges_of_unlike_sites_e": {"V1": 0.25, "V2": 0.33, "V3": 0.27}, "mean_basin_volumes_Å3": {"Nb": 16.3, "V": 12.6, "Mo": 18.6}}, "structure": {"cell": {"a": 9.637, "b": 3.065, "c": 9.173, "beta": 107.76}, "sites": [["Nb", "2a", 0, 0, 0], ["V", "4i", 0.0092, 0, 0.3408], ["V", "4i", 0.3322, 0, 0.12], ["V", "4i", 0.3367, 0, 0.4427], ["Mo", "4i", 0.3246, 0, 0.7688]], "relaxed_in": "r²SCAN", "starting_structure": "a calculated one from the Alexandria database"}, "ground_state": {"method": "r²SCAN", "program": "our DFT code", "energy_above_hull_meV_per_atom": 43, "magnetic_order": "ferromagnetic", "kind_of_order_is_decided_in_this_method": false}, "notes_on_the_results": {"notes": ["The remaining notes are on the crystal's structure and ground state.", "The magnetic order is undecided, since the lowest states are too close to rank with confidence. DFT often gives a metal weak moments that the real one lacks, so this one's may not be real."]}, "run_times": {"this_property": ["Our DFT code, r²SCAN single point with Bader charges (9 atoms, 800 k-points, spin-polarised): 77 s on 16 vCPUs (Intel Xeon)."]}}